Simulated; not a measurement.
{"formula": "Ru2Rh4Pd", "space_group": "R-3m", "property": "electric field gradients and quadrupole couplings", "method": {"name": "r²SCAN", "program": "our DFT code", "known_error": "In our tests on 74 crystals, 83 quadrupole couplings of various elements lay typically 10% from the measured ones, and within 25% four times in five, though small ones can be far off."}, "notes": ["The gradients are for atoms at rest. Vzz is the tensor's principal value of largest size. A coupling is the size of eQVzz/h, for the isotope's tabulated quadrupole moment Q (Stone, IAEA, INDC(NDS)-0833, 2021). A site's number counts its element's sites in the structure's order.", "The gradient at Pd is what is left of large parts that cancel. In our repeats of gradients over 0.3 × 10²¹ V/m² that passed our other checks, our DFT code's and VASP's sizes differed by over a quarter at 3 of 36 sites of Pd and 12 of 55 of Pt."], "caution": "Some of these results are doubtful; see the notes after them.", "structure": {"cell": {"a": 2.691, "c": 46.276}, "sites": [["Ru", "6c", 0, 0, 0.4289], ["Rh", "6c", 0, 0, 0.1422], ["Rh", "6c", 0, 0, 0.2836], ["Pd", "3a", 0, 0, 0]], "relaxed_in": "r²SCAN", "starting_structure": "a calculated one from the Alexandria database"}, "values": {"sites": {"Ru": {"Vzz_1e21_V_per_m2": 1.55, "asymmetry": 0.0, "isotope": "101Ru", "quadrupole_coupling_size_MHz": 17.2, "highest_NQR_line_MHz": 5.17}, "Rh1": {"Vzz_1e21_V_per_m2": null}, "Rh2": {"Vzz_1e21_V_per_m2": 1.81, "asymmetry": 0.0}, "Pd": {"Vzz_1e21_V_per_m2": 2.63, "asymmetry": 0.0, "Vzz_axis": "along c", "isotope": "105Pd", "quadrupole_coupling_size_MHz": 41.9, "highest_NQR_line_MHz": 12.6}}}, "ground_state": {"method": "r²SCAN", "program": "our DFT code", "energy_above_hull_meV_per_atom": 28, "magnetic_order": "none"}, "notes_on_the_results": {"notes": ["In 10²¹ V/m², Vzz comes out as +0.49 (asymmetry 0.00) at Rh1. That isn't given as a value, since it changes much with the k-points.", "By Löwdin's projections, Pd's d orbitals hold 9.25 electrons, and dxy + dx²−y² − (dxz + dyz)/2 − dz² is +0.03, with z along the axis of Vzz. These counts move charge from anions to cations, so they compare only between sites with like neighbours, and to about 0.03 electron. A positive imbalance makes Vzz more positive, but uneven p orbitals, which aren't counted, often outweigh it.", "At Ru and Rh2, a coarser mesh of k-points may change the gradient by up to a quarter, or by 0.04 × 10²¹ V/m² where it is small."]}, "run_times": {"this_property": ["Our DFT code, r²SCAN single point with electric field gradients, 2 runs (7 atoms): 15 s (2,700 k-points) and 25 s (4,624 k-points) on 16 vCPUs (AMD EPYC).", "Our DFT code, r²SCAN single point (7 atoms, 1,323 k-points): 25 s on 4 vCPUs (AMD EPYC).", "Together these used 12 vCPU-minutes."]}}